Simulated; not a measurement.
{"formula": "MgAg3Ga7", "space_group": "P3m1", "property": "relaxed structure and formation energy", "method": {"name": "r²SCAN", "program": "dft", "known_error": "On alloys and other crystals with few anions or none in our tests, it missed measured formation enthalpies by 0.05 eV per atom and volumes by 1.5% on average. Its competing phases and elements may have used any of our builds. Put on one zero, their energies agreed within 0.13 meV per atom in nine of ten, but about one magnetic run in fifty ended in another state."}, "notes": ["A learned potential took the relaxation's first steps, and DFT finished it. No distortion of lower symmetry was looked for, except any that an order of spins or orbitals brings, so the crystal may be unstable against one.", "The hull is built from a list of measured and predicted phases of these elements, in the same method. Most of those were relaxed by a learned potential and then loosely by DFT, which in a few left the potential's cell as it was.", "In our tests the cohesive energies of 22 transition metals missed by 0.4 eV per atom on average, and a compound carries its elements' errors in proportion.", "The states at the Fermi level are averaged over about 0.1 eV.", "A label such as Ga1 counts that element's sites, in the structure's order.", "The formation energy is relative to hcp Mg, fcc Ag and α-Ga.", "Our list of phases has no other structure of this formula, so none was compared."], "caution": "Some of these results are doubtful; see the notes after them.", "values": {"formation_energy_eV_per_atom": 0.038, "energy_above_hull_meV_per_atom": 87, "cohesive_energy_eV_per_atom": 2.71, "band_gap_eV": 0.0, "states_at_fermi_level_per_eV_per_atom": 0.34, "unenhanced_sommerfeld_coefficient_mJ_per_K2_per_mol_of_atoms": 0.8, "density_g_per_cm3": 6.97, "volume_Å3_per_atom": 18.11, "magnetic_order": "none", "dimensions_of_bonding": 3, "is_polar": true, "nearest_neighbours_Å": {"Ag–Ga": 2.71, "Ga–Ga": 2.74, "Mg–Ag": 2.84}, "neighbours": {"Mg": "3 Ag at 2.84 Å and 9 Ga (3 at 2.89 and 6 at 2.98 Å) [cuboctahedron]", "Ag": "5 Ga (2 at 2.71, 2 at 2.74 and 1 at 2.85 Å), 1 Mg at 2.84 Å and 4 Ag (2 at 2.95 and 2 at 3.00 Å)", "Ga1": "9 Ga (3 at 2.80 and 6 at 2.99 Å) and 3 Ag at 2.85 Å [cuboctahedron]", "Ga2": "2 Ag at 2.74 Å, 7 Ga (3 at 2.80, 2 at 2.86 and 2 at 3.15 Å) and 2 Mg at 2.98 Å", "Ga3": "2 Ag at 2.71 Å, 8 Ga at 2.74 to 3.20 Å and 1 Mg at 2.89 Å"}, "lowest_mixture_of_other_formulas": [{"formula": "Ag3Ga", "space_group": "R3", "share_of_atoms": 0.364, "formation_energy_eV_per_atom": -0.014, "structure_is_by_analogy": true}, {"formula": "Mg2Ga5", "space_group": "I4/mmm", "share_of_atoms": 0.318, "formation_energy_eV_per_atom": -0.137, "structure_is_from": "the Materials Project"}, {"formula": "Ga", "share_of_atoms": 0.318}], "energy_above_that_mixture_meV_per_atom": 87}, "structure": {"cell": {"a": 5.945, "c": 6.508}, "sites": [["Mg", "1a", 0, 0, 0], ["Ag", "3d", 0.1679, 0.8321, 0.3461], ["Ga", "1b", "1/3", "2/3", 0.6972], ["Ga", "3d", 0.5098, 0.4902, 0.0245], ["Ga", "3d", 0.8206, 0.1794, 0.6595]], "relaxed_in": "r²SCAN", "before_relaxation": {"source": "a calculated one from the Alexandria database", "space_group": "P3m1", "cell": {"a": 6.033, "c": 6.574}, "sites": [["Mg", "1a", 0, 0, 0], ["Ag", "3d", 0.1681, 0.8319, 0.343], ["Ga", "1b", "1/3", "2/3", 0.6924], ["Ga", "3d", 0.5093, 0.4907, 0.0218], ["Ga", "3d", 0.8217, 0.1783, 0.6571]]}}, "notes_on_the_results": {"notes": ["In a separate calculation of its elastic constants at 0 K, a strain lowered the structure's energy, so it came out mechanically unstable. These values are for it undistorted.", "The relaxed crystal is itself among the listed phases, one from Alexandria.", "No moments survive from a start with parallel spins."]}, "run_times": {"relaxation_and_ground_state": ["The learned potential PET-MAD, first guess at the structure, which DFT may not use (11 atoms): 17 s on 4 vCPUs (AMD EPYC).", "r²SCAN single point, 4 runs (11 atoms): from 10 s (180 k-points, light settings) to 25 s (486 k-points) on 4 vCPUs (AMD EPYC), summing to 73 s.", "r²SCAN relaxation, 2 runs (11 atoms): 11 s (243 k-points, 5 steps) and 15 s (486 k-points, 4 steps) on 16 vCPUs (AMD EPYC).", "r²SCAN single point with band energies (11 atoms, 288 k-points, bands at 131 k-points): 17 s on 16 vCPUs (AMD EPYC).", "Together these used 17 vCPU-minutes."]}}